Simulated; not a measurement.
{"formula": "Ho3CuGeS7", "space_group": "P6_3", "property": "phonon spectrum", "method": {"name": "harmonic phonons by finite displacements in r²SCAN", "program": "Our DFT code for the forces and phonopy 4.13 for the interpolation, with our own scripts for the force constants and sums", "known_error": "In our tests of r²SCAN on insulators without moments, the highest optical frequency at Γ, without any longitudinal shift, was typically 1.3% from the measured one (91 crystals) and the entropy at 298 K 1.2% (62), with nine in ten within about 6 and 4%, but one soft polar mode was 30% too low."}, "notes": ["The force constants are from frozen waves at 4 distinct wavevectors, on a superlattice that is at least 11 Å across.", "The LO–TO splitting is from Born charges and ε∞ found by perturbation theory in our DFT code with r²SCAN.", "The optical frequencies at Γ are without the shift of the longitudinal modes.", "The sums over the modes are given whether or not the crystal survives to each temperature, and leave out anharmonicity and thermal expansion.", "The sums also lack the part of the 4f electrons that are held in the core.", "An instability between the calculated wavevectors could be missed, as could a weak one to a uniform strain.", "The Debye temperature is that of a Debye spectrum with the same mean frequency, and can lie far from the usual one, which rests on the sound waves.", "The dispersion's lines are in the reciprocal axes of the conventional cell, and run from Γ up to the wave that doubles the primitive cell. A point with * is interpolated, which is least sure for the lowest branches, and can make a real mode imaginary. At ζ = 0 the longitudinal modes have their shift for that direction.", "Our tests of these vibrations against measurement had no crystal with a partly filled 4f shell in the core.", "The remaining notes are on the crystal's structure and ground state.", "Ho is calculated as trivalent, with its 4f electrons held in the core, so their moment and levels are left out. Its PAW file is pslibrary's, regenerated with an added f projector that was set by agreement with VASP.", "r²SCAN puts Cu's and Ag's filled d levels too high, so such a compound's gap is typically 0.6 to 1.1 eV too narrow, and can close."], "values": {"has_imaginary_modes": false, "highest_frequency_cm-1": 436, "optical_frequencies_at_gamma_cm-1": [45, 71, 74, 74, 76, 76, 79, 84, 85, 85, 86, 97, 97, 101, 101, 112, 112, 114, 114, 124, 125, 125, 128, 128, 134, 143, 160, 182, 185, 185, 192, 192, 200, 209, 209, 213, 219, 219, 223, 223, 229, 229, 238, 242, 242, 244, 254, 255, 255, 257, 283, 283, 283, 297, 297, 317, 328, 336, 336, 339, 339, 370, 371, 388, 388, 400, 400, 425, 425], "highest_longitudinal_frequency_at_gamma_cm-1": 436, "frequencies_at_zone_boundary_cm-1": {"M": [44, 44, 50, 50, 70, 72, 73, 73, 76, 81, 82, 84, 86, 89, 91, 93, 94, 97, 107, 114, 118, 120, 122, 123, 125, 126, 132, 134, 146, 153, 178, 182, 188, 196, 199, 203, 204, 205, 210, 219, 220, 223, 226, 228, 231, 241, 242, 248, 249, 250, 258, 260, 280, 281, 291, 291, 294, 301, 321, 329, 334, 337, 338, 340, 371, 371, 388, 396, 400, 402, 425, 425], "A": [47, 47, 54, 54, 62, 62, 65, 65, 69, 69, 75, 75, 86, 86, 101, 101, 106, 106, 116, 116, 117, 117, 118, 118, 126, 126, 132, 132, 166, 166, 182, 182, 184, 184, 202, 202, 202, 202, 217, 217, 229, 229, 231, 231, 234, 234, 248, 248, 253, 253, 260, 260, 277, 277, 285, 285, 302, 302, 324, 324, 336, 336, 337, 337, 377, 377, 393, 393, 394, 394, 426, 426], "L": [48, 48, 54, 54, 62, 62, 66, 66, 77, 77, 80, 80, 83, 83, 99, 99, 105, 105, 112, 112, 118, 118, 122, 122, 128, 128, 130, 130, 163, 163, 182, 182, 185, 185, 196, 196, 209, 209, 219, 219, 222, 222, 230, 230, 237, 237, 243, 243, 250, 250, 260, 260, 279, 279, 287, 287, 302, 302, 325, 325, 336, 336, 338, 338, 377, 377, 393, 393, 394, 394, 425, 425]}, "dispersion_cm-1": {"(ζ, 0, 0)": {"ζ = 0": [0, 0, 0, 45, 71, 73, 73, 76, 76, 79, 84, 85, 85, 86, 97, 97, 101, 102, 112, 112, 114, 116, 124, 125, 128, 128, 134, 134, 143, 160, 182, 185, 187, 192, 192, 200, 209, 209, 213, 219, 219, 223, 226, 229, 229, 238, 242, 244, 254, 255, 255, 257, 283, 283, 283, 288, 297, 303, 317, 328, 337, 337, 339, 340, 370, 371, 388, 399, 400, 400, 425, 425], "ζ = 1/4*": [26, 26, 43, 48, 67, 72, 73, 74, 75, 79, 83, 84, 87, 90, 91, 96, 98, 100, 113, 115, 116, 117, 122, 125, 127, 127, 132, 136, 142, 157, 179, 184, 187, 194, 196, 202, 206, 206, 212, 219, 220, 223, 226, 229, 230, 239, 242, 245, 251, 254, 256, 260, 280, 282, 288, 289, 296, 302, 319, 329, 335, 337, 338, 340, 370, 371, 388, 397, 400, 401, 425, 425], "ζ = 1/2": [44, 44, 50, 50, 70, 72, 73, 73, 76, 81, 82, 84, 86, 89, 91, 93, 94, 97, 107, 114, 118, 120, 122, 123, 125, 126, 132, 134, 146, 153, 178, 182, 188, 196, 199, 203, 204, 205, 210, 219, 220, 223, 226, 228, 231, 241, 242, 248, 249, 250, 258, 260, 280, 281, 291, 291, 294, 301, 321, 329, 334, 337, 338, 340, 371, 371, 388, 396, 400, 402, 425, 425]}, "(ζ, ζ, 0)": {"ζ = 0": [0, 0, 0, 45, 71, 73, 73, 76, 76, 79, 84, 85, 85, 86, 97, 97, 101, 102, 112, 112, 114, 116, 124, 125, 128, 128, 134, 134, 143, 160, 182, 185, 187, 192, 192, 200, 209, 209, 213, 219, 219, 223, 226, 229, 229, 238, 242, 244, 254, 255, 255, 257, 283, 283, 283, 288, 297, 303, 317, 328, 337, 337, 339, 340, 370, 371, 388, 399, 400, 400, 425, 425], "ζ = 1/3*": [46, 55, 56, 56, 59, 59, 72, 77, 77, 82, 83, 83, 83, 89, 92, 92, 94, 107, 107, 110, 119, 120, 120, 122, 122, 129, 129, 133, 149, 149, 177, 185, 185, 196, 200, 200, 205, 207, 207, 218, 221, 221, 228, 229, 229, 241, 246, 246, 247, 250, 259, 259, 278, 287, 287, 294, 297, 297, 321, 330, 335, 335, 340, 340, 371, 371, 388, 398, 398, 401, 425, 425], "ζ = 1/2": [44, 44, 50, 50, 70, 72, 73, 73, 76, 81, 82, 84, 86, 89, 91, 93, 94, 97, 107, 114, 118, 120, 122, 123, 125, 126, 132, 134, 146, 153, 178, 182, 188, 196, 199, 203, 204, 205, 210, 219, 220, 223, 226, 228, 231, 241, 242, 248, 249, 250, 258, 260, 280, 281, 291, 291, 294, 301, 321, 329, 334, 337, 338, 340, 371, 371, 388, 396, 400, 402, 425, 425]}, "(0, 0, ζ)": {"ζ = 0": [0, 0, 0, 45, 73, 73, 74, 76, 76, 79, 84, 85, 85, 86, 97, 97, 101, 101, 112, 112, 114, 114, 124, 125, 125, 128, 128, 137, 145, 160, 185, 185, 192, 192, 200, 208, 209, 209, 217, 219, 219, 223, 223, 229, 229, 242, 242, 244, 245, 255, 255, 257, 277, 283, 283, 283, 297, 297, 317, 332, 337, 337, 339, 339, 371, 371, 388, 388, 400, 400, 425, 436], "ζ = 1/4*": [35, 37, 49, 57, 62, 62, 65, 67, 74, 75, 77, 79, 83, 84, 99, 100, 103, 106, 112, 116, 118, 120, 123, 125, 126, 126, 128, 133, 156, 160, 177, 188, 190, 190, 201, 201, 208, 208, 213, 220, 223, 224, 227, 228, 231, 244, 244, 248, 249, 250, 256, 267, 276, 276, 281, 292, 295, 301, 320, 329, 337, 337, 338, 339, 373, 375, 389, 390, 397, 398, 425, 432], "ζ = 1/2": [47, 47, 54, 54, 62, 62, 65, 65, 69, 69, 75, 75, 86, 86, 101, 101, 106, 106, 116, 116, 117, 117, 118, 118, 126, 126, 132, 132, 166, 166, 182, 182, 184, 184, 202, 202, 202, 202, 217, 217, 229, 229, 231, 231, 234, 234, 248, 248, 253, 253, 260, 260, 277, 277, 285, 285, 302, 302, 324, 324, 336, 336, 337, 337, 377, 377, 393, 393, 394, 394, 426, 426]}}, "density_of_states": {"bin_width_cm-1": 25, "percent_of_modes": [0, 3, 8, 11, 11, 6, 2, 7, 9, 10, 4, 7, 3, 7, 2, 6, 1, 2]}, "mean_frequency_cm-1": 204, "mean_frequency_by_element_cm-1": {"Ho": 97, "Cu": 146, "Ge": 217, "S": 255}, "debye_temperature_of_the_mean_frequency_K": 390, "widest_gap_cm-1": 30, "branch_groups": [{"branches": 30, "range_cm-1": [0, 166], "kinetic_energy_percent": {"Ho": 55, "S": 17, "Cu": 16, "Ge": 12}}, {"branches": 22, "range_cm-1": [177, 267], "kinetic_energy_percent": {"S": 91}}, {"branches": 6, "range_cm-1": [276, 303], "kinetic_energy_percent": {"S": 95}}, {"branches": 6, "range_cm-1": [317, 340], "kinetic_energy_percent": {"S": 83, "Cu": 16}}, {"branches": 2, "range_cm-1": [370, 377], "kinetic_energy_percent": {"S": 99}}, {"branches": 4, "range_cm-1": [388, 402], "kinetic_energy_percent": {"S": 72, "Ge": 28}}, {"branches": 2, "range_cm-1": [425, 436], "kinetic_energy_percent": {"S": 70, "Ge": 30}}], "zero_point_energy_meV_per_atom": 37.8, "vibrational_free_energy_meV_per_atom": {"50 K": 37, "100 K": 34, "200 K": 17, "298 K": -11, "600 K": -136, "1000 K": -361}, "vibrational_entropy_J_per_K_mol_atoms": {"50 K": 3.5, "100 K": 10.3, "200 K": 22.3, "298 K": 30.9, "600 K": 47.4, "1000 K": 60.0}, "isochoric_heat_capacity_J_per_K_mol_atoms": {"50 K": 6.5, "100 K": 13.6, "200 K": 20.4, "298 K": 22.6, "600 K": 24.3, "1000 K": 24.7}, "isochoric_specific_heat_at_298_K_J_per_g_K": 0.318, "mean_on_site_force_constant_N_per_m": {"Ho": 115, "Cu": 113, "Ge": 272, "S": 137}, "rms_displacement_along_one_axis_at_298_K_Å": {"Ho": 0.091, "Cu": 0.111, "Ge": 0.081, "S": 0.089}, "rms_displacement_along_one_axis_at_0_K_Å": {"Ho": 0.036, "Cu": 0.05, "Ge": 0.039, "S": 0.05}, "rms_displacement_by_axis_at_298_K_Å": {"Ho": {"c": 0.1, "perpendicular to c": 0.086}, "Cu": {"c": 0.144, "perpendicular to c": 0.09}, "Ge": {"c": 0.074, "perpendicular to c": 0.084}, "S": {"c": 0.095, "perpendicular to c": 0.086}}}, "structure": {"cell": {"a": 9.761, "c": 5.861}, "sites": [["Ho", "6c", 0.1385, 0.3588, 0], ["Cu", "2a", 0, 0, 0.4235], ["Ge", "2b", "1/3", "2/3", 0.5808], ["S", "2b", "1/3", "2/3", 0.2062], ["S", "6c", 0.0971, 0.5751, 0.7412], ["S", "6c", 0.1042, 0.2598, 0.4477]], "relaxed_in": "r²SCAN", "starting_structure": "a calculated one from the Materials Project"}, "ground_state": {"method": "r²SCAN", "program": "our DFT code", "energy_above_hull_meV_per_atom": 0, "magnetic_order_without_4f_moments": "none"}, "notes_on_the_results": {"notes": ["The zone's boundary is listed only where a wave doubles the cell. The softest mode there has 71% of its kinetic energy on Ho and 18% on S, and moves the atoms mostly perpendicular to c. Ho moves furthest."]}, "run_times": {"this_property": ["Our DFT code, r²SCAN single point (24 atoms, 72 k-points): 46 s on 4 vCPUs (AMD EPYC).", "Our DFT code, r²SCAN single point, 109 runs: from 26 s (24 atoms, 72 k-points) to 95 s (48 atoms, 36 k-points) on 16 vCPUs (AMD EPYC), summing to 1.7 h.", "Our DFT code, r²SCAN DFPT permittivity and Born charges with their ground state (24 atoms, 45 k-points, 288-point k-mesh for the field's response in a reduced basis): 8.6 min on 16 vCPUs (AMD EPYC).", "phonopy, phonon spectrum and thermal properties from given force constants (24 atoms): 5 s on 4 vCPUs (AMD EPYC).", "phonopy, phonon density of states from given force constants (24 atoms): 3 s on 4 vCPUs (AMD EPYC).", "phonopy, phonon dispersion from given force constants (24 atoms): 2 s on 4 vCPUs (AMD EPYC).", "Together these used 30 vCPU-hours."]}}